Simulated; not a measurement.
{"formula": "Ag3NpF8", "space_group": "I4/mmm", "property": "orbital make-up of the electronic states", "method": {"name": "r²SCAN+U (U = 1 eV on Np), with Löwdin's projections of the states", "program": "dft", "known_error": "We haven't tested it with a U on an f shell, and without a U another choice of orbitals often changes a share by 10 to 60% of itself, and typically moves a centre by 0.1 eV, or by 0.3 for an early metal's d and 0.7 for a metal's p."}, "notes": ["The DFT code projects the states on free atoms' orbitals, made orthogonal by Löwdin's method, and our own script averages over energy, so counts and shares are approximate.", "A shell's centre is the mean energy of the middle 80% of its filled states, over all its element's atoms, and its marks are the means around their 10% and 90% points. Its count includes its share of the bonds, so a formally empty shell has one too.", "What a shell has below the lowest energy that is counted, as in the 2s bands of N, O and F, is left out, so its count can be short.", "Energies are from the Fermi level, and states are counted down to −12 eV. A shell may have gaps between its marks, so its centre is a mean and needn't be a level. Weight in a distant band can pull a mark far out, and the centre too.", "The U lowers the filled states of the shell that it acts on and raises the empty ones, so these figures depend on its size.", "In reality the 5f states of Np are much changed by spin–orbit coupling and by correlation, which are left out, so their figures are only a rough guide.", "Densities of states are of both spins, and are converged to about 5%, except beside narrow peaks and in dips. Those at the Fermi level are averaged over about 0.1 eV, so beside a steep edge they take in its tail.", "The rest of the states lies in shells that aren't named, such as most elements' outer s, or in no orbital, as between the atoms. Most metals' empty p shells aren't projected on, so their neighbours' counts and shares take in part of that weight.", "The d shell of Np is wide enough to take in part of the neighbours' states, so its weight in the filled states and at the Fermi level can be too high.", "The remaining notes are on the crystal's structure and ground state.", "The ground state's moments on neptunium are the spins alone, without the orbital moments that spin–orbit coupling brings. The real moments on neptunium, and their order, may be quite different, or they may vanish.", "r²SCAN+U can choose the wrong magnetic order, or give one to a crystal that really has none."], "caution": "The crystal's structure or ground state is in some doubt; see the notes after the results.", "structure": {"cell": {"a": 5.568, "c": 11.142}, "sites": [["Ag", "2a", 0, 0, 0], ["Ag", "4d", 0, 0.5, 0.25], ["Np", "2b", 0, 0, 0.5], ["F", "16m", 0.2345, 0.2345, 0.3833]], "relaxed_in": "r²SCAN+U (U = 1 eV on Np)", "starting_structure": "a calculated one, made by putting other elements into a structure from the Materials Project or the Crystallography Open Database and relaxing it with the learned potential PET-OMat"}, "values": {"filled_shells": {"Ag 4d": {"electrons_per_atom": 9.8, "centre_eV": -1.01, "lower_mark_eV": -3.1, "upper_mark_eV": -0.3}, "Np 6d": {"electrons_per_atom": 1.2, "centre_eV": -4.91, "lower_mark_eV": -5.3, "upper_mark_eV": -2.8}, "Np 5f": {"electrons_per_atom": 3.5, "centre_eV": -1.24, "lower_mark_eV": -4.3, "upper_mark_eV": -0.4}, "F 2p": {"electrons_per_atom": 5.6, "centre_eV": -3.84, "lower_mark_eV": -5.0, "upper_mark_eV": -2.0}}, "states_at_the_fermi_level_per_eV_per_atom": 0.64, "mean_states_per_eV_per_atom_in_ranges_from_the_fermi_level": {"−1.5 to 0 eV": 1.78, "−0.3 to 0 eV": 0.98, "0 to 0.3 eV": 0.28, "0 to 1.5 eV": 0.056}, "shares_at_the_fermi_level_percent": {"Ag 4d": 63, "F 2p": 23, "Np 5f": 13, "the rest": 1}, "states_at_the_fermi_level_per_eV_per_atom_of_its_element": {"Ag 4d": 1.61, "Np 6d": 0.025, "Np 5f": 1.01, "F 2p": 0.22}}, "ground_state": {"method": "r²SCAN+U", "program": "dft", "energy_above_hull_meV_per_atom": 5, "magnetic_order": "ferromagnetic"}, "notes_on_the_results": {"notes": ["Within 1.5 eV of the Fermi level the density of states, per eV and atom and averaged over about 0.1 eV, is highest (3.36) at −1.15 eV. It stays above half of that from −1.33 to −1.02 eV. Within 1.5 eV of the Fermi level it is lowest (0.000) at +1.05 eV.", "The remaining notes are on the crystal's structure and ground state.", "The electrons with a U may settle in several states, and this is the lowest that a search found in this cell.", "The ground state's Fermi level lies about 0.1 eV below a gap of about 1.8 eV, with 1 hole between them for every 12 atoms.", "The crystal comes out as a metal with its U, which suits insulators: a U favours moments, and an order of charges or orbitals that would open a gap can be missed."]}, "run_times": {"this_property": ["r²SCAN+U single point with density of states (12 atoms, 7×7×7 k-mesh, 13×13×13 k-mesh for the density of states, spin-polarised): 54 s on 16 vCPUs (Intel Xeon)."]}}